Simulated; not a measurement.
{"formula": "HoAl3(BO3)4", "space_group": "R32", "property": "point defect", "of": {"defect": "O vacancy", "site": ["O", "18f", 0.033, 0.2164, 0.1872]}, "method": {"name": "r²SCAN supercell at one k-point, searched from several starting structures in PBEsol, corrected for its size, and set against HSE06's band edges", "program": "VASP 6.6.1, with our DFT code for the band edges and the permittivity, and pydefect 0.10.1 for the correction", "known_error": "Seven anion vacancies' levels were 0.6 eV from measured ones on average; formation energies were 0.5 eV off for Schottky and Frenkel pairs, nearly all in halides, and a like calculation of neutral oxygen vacancies was 0.8 eV off."}, "notes": ["Charges from +2 to −2 were calculated, in a supercell of 120 atoms whose images lie 11.0 Å apart. There, at one mean-value k-point, away from Γ, VASP relaxed twelve defect structures with PBEsol, and then, with r²SCAN, the best at each charge that the defect held. A relaxation stops, often at its first step in the second functional, once it is predicted to gain under 4 meV more in the first or 8 meV in the second, and that gain is counted. One that runs out of steps may have up to 50 meV left. The size correction (after Kumagai and Oba) uses a static permittivity of 9.7 to 11.0 by axis. Of three sites it is on the one that is lowest at a charge of +2, by 0.85 and 1.29 eV in PBEsol. Its other charges were started only there, and on another site its levels may differ.", "Aligned by the mean electrostatic potential, HSE06's valence-band top lies 0.92 eV below r²SCAN's, and its conduction-band bottom 0.28 eV above r²SCAN's, whose gap is 6.32 eV with the supercell's settings. The 4f electrons of Ho are held in the core, so any band edge, level or trapping that they would bring is left out. Unless it is said below, a deep level stays put while those edges move, so its depth changes by that edge's shift.", "The remaining notes are on the crystal's structure and ground state.", "Ho is calculated as trivalent, with its 4f electrons held in the core, so their moment and levels are left out. Its PAW file is pslibrary's, regenerated with an added f projector that was set by agreement with VASP.", "The gap in r²SCAN is usually too narrow, but the 4f levels that are left out, above all Pr's and Tb's, can really lie inside a wide gap, and make the real one narrower still."], "caution": "Some of these results are doubtful; see the notes after them.", "structure": {"cell": {"a": 9.276, "c": 7.208}, "sites": [["Ho", "3a", 0, 0, 0], ["Al", "9d", 0.5556, 0, 0], ["B", "3b", 0, 0, 0.5], ["B", "9e", 0.4433, 0, 0.5], ["O", "9e", 0.5916, 0, 0.5], ["O", "9e", 0.8512, 0, 0.5], ["O", "18f", 0.033, 0.2164, 0.1872]], "relaxed_in": "r²SCAN", "starting_structure": "a measured one from the Crystallography Open Database"}, "values": {"host_band_gap_eV": 7.53, "stable_charges": [2, 0], "further_charges_may_be_stable": true, "transition_levels": [{"charges": "+2/0", "above_valence_band_eV": 4.07, "below_conduction_band_eV": 3.46}], "formation_energy_with_fermi_level_at_valence_band_top_eV": {"+2": -5.57, "+1": -0.67, "0": 2.57}, "formation_energy_with_fermi_level_in_mid_gap_eV": 1.96, "growth_for_these_energies": {"favours_the_defect": "most", "chemical_potentials_from_elements_at_0_K_eV": {"O": -4.32}, "in_equilibrium_with": ["solid HoBO₃ from the Materials Project", "solid B₆O from the Materials Project", "solid Al₅O₆(BO₃) from the Materials Project"]}, "opposite_growth": {"chemical_potentials_from_elements_at_0_K_eV": {"O": -1.1}, "in_equilibrium_with": ["O₂ gas at 1000 K and 1 bar"], "adds_to_formation_energy_eV": 3.22}}, "ground_state": {"method": "r²SCAN", "program": "our DFT code", "energy_above_hull_meV_per_atom": 0, "magnetic_order_without_4f_moments": "none"}, "notes_on_the_results": {"notes": ["The level (+2/0) takes more than one electron at once (negative U), and there the charge +1 lies 0.83 eV higher.", "At a charge of +2, one O atom nearby moves 1.4 Å, to lie between two empty sites, and then has 2 B at 1.43 Å. At a charge of 0, its nearest B (at first 1.37 Å away) moves about 0.2 Å inwards. At a charge of −2, its nearest B (at first 1.37 Å away) moves about 0.4 Å inwards.", "The following capture's numbers are only for information, and aren't settled, since the energy of one of its two charges isn't. At a charge of −2 the defect can capture a hole from the valence-band top, which frees 6.01 eV. The atoms then move, by 2.8 amu^½ Å in mass-weighted distance, and give 1.50 eV to phonons, so the emission peaks at 4.51 eV. Of that relaxation, 0.43 eV is the correction for the cell's size, mostly for the ions' polarisation beyond it. The motion and its forces are only those within the cell. By the forces that set off that motion, the phonons' mean energy is 90 meV, and so the Huang–Rhys factor is 17. That makes the band 0.87 eV wide at half its height in the cold, and 0.89 eV at 300 K. The two states' parabolas cross 3.4 eV up, which is the classical barrier to capture without light. Any error in HSE06's gap passes into these energies. This capture is at the level (−1/−2), 6.01 eV above the valence-band top and 1.51 eV below the conduction-band bottom. That isn't among the levels above, since the state at a charge of −1 misses being stable by 0.09 eV where it comes nearest. In that state, with one unpaired electron and 62% of the atoms' spin on two B and one Ho, its nearest B (at first 1.37 Å away) moves about 0.35 Å inwards.", "At a charge of −2, but for the move of the conduction-band bottom to HSE06's, electrons are bound hardly more deeply than in the perfect crystal, if at all, and may lie on the host. So that charge isn't counted. Whether a charge more negative than 0 is stable isn't known, since that turns on an energy that this method can't give.", "These numbers aren't settled, and are only for information. With the Fermi level at the valence-band top, the formation energy came out at 8.77 eV at a charge of −1 and 14.79 eV at −2. Counted from the valence-band top, the runs put the level (0/−2) at 6.11 eV.", "O₂ is taken as no richer than at 1000 K and 1 bar, and all else is at 0 K. With the Fermi level less than 2.78 eV above the valence-band top its energy is below zero, so it would form until it had pushed the Fermi level back.", "Only the nearest neighbours are listed, so longer bonds may be left out. HSE06 often makes so wide a gap too narrow, by a few tenths of an eV or, in the widest, by over 2 eV, so levels may lie further from one edge or both than is given, and one just inside the true gap may be missed. The edges' error also passes into the formation energies of charged states, and of those with a shallow or localised carrier."]}, "run_times": {"this_property": ["Our DFT code, r²SCAN single point (20 atoms, 4×4×4 k-mesh): 17 s on 4 vCPUs (Intel Xeon).", "Our DFT code, HSE06 single point with band energies (20 atoms, 28 k-points, bands at 4 k-points): 47 s on 16 vCPUs (Intel Xeon).", "Our DFT code, r²SCAN single point with band energies (20 atoms, 100 k-points, bands at 4 k-points): 16 s on 4 vCPUs (Intel Xeon).", "Our DFT code, r²SCAN DFPT Γ-point phonons, permittivity and Born charges with their ground state (20 atoms, 4×4×4 k-mesh): 4.5 min on 16 vCPUs (AMD EPYC).", "pydefect, finite-size charge corrections, 16 runs: 2 to 3 s each on 4 vCPUs, summing to 40 s.", "Its runs, timed or not, include those on the perfect crystal, and any on an element, but not those behind its hull of competing phases."]}}